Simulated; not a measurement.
{"formula": "Ag6SiO4(SO4)", "space_group": "I4_1/amd", "property": "infrared spectrum", "method": {"name": "r²SCAN, from the harmonic vibrations at Γ and the Born charges", "program": "dft", "known_error": "In our tests of r²SCAN on 200 measured infrared and Raman lines of 41 crystals, half of the frequencies were within 1.6% and nine in ten within 7%, soft ones worst, but no intensity was compared with a measurement."}, "notes": ["By symmetry, the optical modes are 6A1g + 8B1g + 4B2g + 13Eg, seen in Raman spectra alone; 8A2u + 12Eu, seen in infrared spectra alone; and 3A1u + 4A2g + 3B1u + 7B2u, seen in neither.", "The lines are at their harmonic, transverse frequencies. Stability away from Γ wasn't calculated. Only some are described one by one, mostly the strongest. Intensities are areas, averaged over directions and for a mole of the formula as it's written. A relative one has the largest as 100, and is null where symmetry forbids the line. Brackets give the direction of the field that is absorbed. Only the main shares of the kinetic energy are given. A line with no motion named may still stretch bonds.", "The remaining notes are on the crystal's structure and ground state.", "r²SCAN puts Cu's and Ag's filled d levels too high, so such a compound's gap is typically 0.8 to 1.5 eV too narrow, and can close."], "values": {"infrared_active_lines": 20, "strongest_line_cm-1": null}, "structure": {"origin_choice": 2, "cell": {"a": 6.932, "c": 18.061}, "sites": [["Ag", "8e", 0, 0.25, 0.1094], ["Ag", "16f", 0.2068, 0, 0], ["Si", "4a", 0, 0.75, 0.125], ["S", "4b", 0, 0.25, 0.375], ["O", "16h", 0, 0.0543, 0.8237], ["O", "16h", 0, 0.0749, 0.4224]], "relaxed_in": "r²SCAN", "starting_structure": "a measured one from the Crystallography Open Database"}, "ground_state": {"method": "r²SCAN", "program": "dft", "energy_above_hull_meV_per_atom": 0, "magnetic_order": "none"}, "notes_on_the_results": {"notes": ["In r²SCAN the gap is only 0.09 eV, which is too small for us to rely on the response to a field. So the spectrum's numbers are only as calculated, and none but the number of lines counts as a value.", "Of the other modes, the infrared spectrum allows those at 61, 67, 73, 91, 96, 97 and 122 cm⁻¹, and forbids those at 56, 63, 66, 69, 72, 76, 78, 79, 83, 92, 95, 109, 118, 119, 125, 128 and 140 cm⁻¹. 34 more, from 141 to 1082 cm⁻¹, aren't listed.", "The Born charges, as means over directions and each element's atoms, are 1.29 for Ag, 2.32 for Si, 3.91 for S and −1.74 for O."]}, "run_times": {"this_property": ["r²SCAN DFPT Γ-point phonons, permittivity and Born charges with their ground state (32 atoms, 100 k-points, 240-point k-mesh for the field's response in a reduced basis): 19 min on 32 vCPUs (AMD EPYC)."]}}